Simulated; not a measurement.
{"formula": "CaAg2", "space_group": "Cmcm", "property": "optical response and colour of a metal", "method": {"name": "r²SCAN", "program": "dft", "known_error": "In our tests on 21 metals, its reflectance near 633 nm missed the measured one by 4 percentage points in the median, but by 19 to 28 in copper, TiN and AuAl₂, and in an earlier test by 38 in VN."}, "notes": ["The spectrum is that of independent particles, without local fields or spin–orbit coupling. The free electrons' damping isn't calculated, but taken as 0.1 eV. The transitions between bands are smeared by 0.1 eV, and their lifetimes, which would smooth peaks and dips, are left out.", "A reflectance is a flat surface's at normal incidence, and the colour is that of its mirror reflection in daylight. They and ε are means over polarisations. The film is free-standing and has that mean ε, and the sunlight is AM1.5G. The sphere is far smaller than the wavelength, and a value for a range is a mean over photon energy.", "r²SCAN puts the filled d bands of Ag too high, so any transitions from them begin too low, in a true metal by some tenths of an eV.", "The lowest plasmon is taken as the first energy at which ε₁ rises through zero with an ε₂ under 2, or under 5 if that zero is sharp. The strongest peak of energy loss can lie far higher. Over 8 eV ε₁ often grazes zero, so the plasmon can be many eV wide, and another zero could have counted. Its energy hasn't been tested against measurement."], "caution": "The crystal's structure or ground state is in some doubt; see the notes after the results.", "structure": {"cell": {"a": 4.544, "b": 10.265, "c": 5.861}, "sites": [["Ca", "4c", 0, 0.2949, 0.25], ["Ag", "4a", 0, 0, 0], ["Ag", "4c", 0, 0.588, 0.25]], "relaxed_in": "r²SCAN", "starting_structure": "a calculated one from the Alexandria database"}, "values": {"unscreened_plasma_energy_of_free_electrons_eV": 5.36, "least_unscreened_plasma_energy_over_polarisations_eV": 4.65, "polarisation_of_plasmon_and_onset": "along a", "lowest_plasmon_eV": 8.02, "interband_onset_eV": null, "reflectance_percent": {"450 nm": 71, "550 nm": 76, "633 nm": 77, "650 nm": 77}, "permittivity_at_633_nm": {"ε1": -13, "ε2": 7.7}, "interband_ε2": {"0.5 eV": 80, "0.75 eV": 61, "1 eV": 28, "1.25 eV": 16, "1.5 eV": 11, "2 eV": 6.9, "3 eV": 2.3, "5 eV": 4.0}, "plasmonic_quality_−ε1/ε2_at_633_nm": 1.7, "colour_CIELAB": {"L*": 90, "a*": -1, "b*": 4, "C*": 4}, "sunlight_absorbed_by_an_opaque_piece_percent": 23, "daylight_through_a_10_nm_film_percent": 46, "width_of_hyperbolic_range_eV": 0.0, "absorption_of_a_small_sphere_in_water_um2_per_um3": {"400 to 700 nm": 46, "700 to 1350 nm": 3.9}, "mean_interband_ε2_from_800_to_2500_nm": 37}, "ground_state": {"method": "r²SCAN", "program": "dft", "energy_above_hull_meV_per_atom": 27, "magnetic_order": "none"}, "notes_on_the_results": {"notes": ["The free electrons' plasma energy is 5.36 eV (6.1 along a, 4.6 along b and 5.3 along c). The plasmon is given for light polarised along a, where the crystal conducts best. That polarisation's ε₁ first rises through zero at 3.92 eV, but with an ε₂ of 2.2 that is too damped to count as a plasmon. With such a loss a zero counts only if its width is under a fifth of its energy, and this one's width is 1.36 eV. The lowest zero that is sharp, or has little loss, is the plasmon at 8.02 eV.", "Up to 8 eV, the mean ε₂ of the transitions between bands has a local peak of 4.2 at 5.6 eV. For light polarised along a, the ε₂ of the transitions between bands is already over 1 at 0.3 eV, the lowest energy that is looked at, so no onset is given. A clear window, in which it stays under 1 just above the plasmon, is looked for only where the plasmon lies under 5 eV.", "At 633 nm, by axis, ε is −16 + 4.2i along a, −7.6 + 11i along b and −14 + 7.7i along c. Depending on the polarisation, it reflects 89% along a, 62% along b and 80% along c, a contrast of 27 points.", "Between 0.5 and 5 eV, a small sphere of it in water absorbs with its most prominent peak at 3.12 eV, where its cross-section for each volume is 170 μm² per μm³ and ε is −3.3 + 1.3i for the polarisation that absorbs most. The sphere's plasmon needs ε₁ near −3.5 and a small ε₂.", "From 4.65 eV to 6.07 eV, ε₁ is negative for one polarisation and positive for another, and that is the widest of several such stretches. But to count as hyperbolic it has to be larger in size than ε₂ in both, and no such range is 0.05 eV wide. Within that stretch it comes nearest at 5.67 eV, where ε is −0.23 + 3.8i along a, 0.80 + 5.0i along b and −0.58 + 3.7i along c.", "The remaining notes are on the crystal's structure and ground state.", "The crystal lies 27 meV per atom above another structure of this formula, one from the Materials Project in space group Imma."]}, "run_times": {"this_property": ["r²SCAN single point with independent-particle optics (6 atoms, 480 k-points, 240-point k-mesh for the optics, 99 bands, k·p interpolation between the k-points): 77 s on 4 vCPUs (AMD EPYC)."]}}